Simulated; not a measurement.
{"formula": "HoPaSe4", "space_group": "C2/m", "property": "relaxed structure and formation energy", "method": {"name": "r²SCAN+rVV10", "program": "Our DFT code, and our DFT code for spin–orbit coupling", "known_error": "On compounds of Pa to Cm in our tests, with or without rVV10, it missed over 50 measured formation enthalpies by 0.07 to 0.08 eV per atom and 147 volumes by 2.2% on average. Its competing phases and elements may have used any of our builds. Put on one zero, their energies agreed within 0.13 meV per atom in nine of ten, but about one magnetic run in fifty ended in another state."}, "notes": ["A learned potential took the relaxation's first steps, and DFT finished it. No distortion of lower symmetry was looked for, except any that an order of spins or orbitals brings, so the crystal may be unstable against one.", "The values with spin–orbit coupling rest on a further run, with no atom moved. All the others leave it out. With Pa to Cm we haven't tested the coupling's effect on the formation energy against measurement, and it can differ much between functionals and between programs.", "The hull is built from a list of measured and predicted phases of these elements, in the same method. Most of those were relaxed by a learned potential and then loosely by DFT, which in a few left the potential's cell as it was.", "A label such as Se1 counts that element's sites, in the structure's order.", "Our list of phases has no other structure of this formula, so none was compared.", "Few compounds of Pa have been made, so a missing competing phase is likelier than usual.", "Ho is calculated as trivalent, with its 4f electrons held in the core, so their moment and levels are left out. Its PAW file is pslibrary's, regenerated with an added f projector that was set by agreement with VASP.", "Protactinium has no stable isotope, so this crystal is radioactive.", "The gap in r²SCAN+rVV10 is typically 20 to 30% too narrow, by our tests.", "With spin–orbit coupling a gap in r²SCAN+rVV10 is usually too narrow, so it needn't be nearer the real one than the gap without."], "values": {"formation_energy_eV_per_atom": -1.761, "energy_above_hull_meV_per_atom": 22, "band_gap_eV": 1.17, "gap_is_direct": true, "least_direct_gap_eV": 1.17, "density_g_per_cm3": 6.6, "volume_Å3_per_atom": 29.84, "magnetic_order_without_4f_moments": "none", "formation_energy_with_spin_orbit_eV_per_atom": -1.774, "band_gap_with_spin_orbit_eV": 0.99, "least_direct_gap_with_spin_orbit_eV": 1.04, "dimensions_of_bonding": 2, "is_polar": false, "nearest_neighbours_Å": {"Pa–Se": 2.73, "Ho–Se": 2.84}, "neighbours": {"Ho": "6 Se (4 at 2.84 and 2 at 2.85 Å) [HoSe₆ octahedron, angles 85 to 95°]", "Pa": "6 Se (2 at 2.73 and 4 at 2.80 Å) [PaSe₆ octahedron, angles 85 to 95°]", "Se1": "2 Pa at 2.80 Å and 1 Ho at 2.85 Å", "Se2": "1 Pa at 2.73 Å and 2 Ho at 2.84 Å"}, "lowest_mixture_of_other_formulas": [{"formula": "Pa2Se5", "space_group": "C2/c", "share_of_atoms": 0.583, "formation_energy_eV_per_atom": -1.496, "structure_is_from": "Alexandria"}, {"formula": "Ho2Se3", "space_group": "Fddd", "share_of_atoms": 0.417, "formation_energy_eV_per_atom": -2.184, "structure_is_from": "the Materials Project"}], "energy_above_that_mixture_meV_per_atom": 22}, "structure": {"cell": {"a": 14.223, "b": 4.142, "c": 7.022, "beta": 120.06}, "sites": [["Ho", "2a", 0, 0, 0], ["Pa", "2d", 0, 0.5, 0.5], ["Se", "4i", 0.1244, 0, 0.7838], ["Se", "4i", 0.3781, 0, 0.7015]], "relaxed_in": "r²SCAN+rVV10", "before_relaxation": {"source": "a calculated one from the Alexandria database", "space_group": "C2/m", "cell": {"a": 15.369, "b": 4.183, "c": 7.09, "beta": 116.74}, "sites": [["Ho", "2a", 0, 0, 0], ["Pa", "2d", 0, 0.5, 0.5], ["Se", "4i", 0.1115, 0, 0.765], ["Se", "4i", 0.3902, 0, 0.7171]]}}, "notes_on_the_results": {"notes": ["Through its 6 Se, Ho shares edges with 2 Ho and 4 Pa. Through its 6 Se, Pa shares edges with 4 Ho and 2 Pa.", "The strongest bonds, judged by their lengths, form layers, and the shortest contact between those is Se–Se at 3.90 Å.", "The formation energy is relative to hcp Ho (with weak ferromagnetic 5d moments in r²SCAN+rVV10; another order or stacking of that metal may lie slightly lower), tetragonal Pa and trigonal Se.", "Formation energies here have false steps from one lanthanide to the next. The energy above the hull mostly cancels these steps. These calculations overstate the lanthanides' contraction. In our r²SCAN tests against measured cells, insulators' volumes were typically 2% too large with Pr or Nd and 1 to 2% too small with Dy to Tm, against 0.5% too large with Y, La or Lu.", "No moments survive from a start with parallel spins.", "The band gap is direct, at the zone-boundary point k = (1, 0, −0.5). The conduction bands are as low at the zone-boundary point k = (0, 0, 0.5), to within 0.01 eV. Here k is in the reciprocal axes of the conventional cell.", "The earlier builds can't add it with PAW files that hold 4f electrons in the core. The two runs' gaps are 0.99 eV with the coupling and 1.16 eV without it, and the gap that is given adds that change to the ground state's own."]}, "run_times": {"relaxation_and_ground_state": ["The learned potential PET-OMat, first guess at the structure, which DFT may not use (6 atoms): 8 s on 4 vCPUs (Intel Xeon).", "Our DFT code, r²SCAN+rVV10 single point (6 atoms, 48 k-points, spin-polarised): 16 s on 4 vCPUs (Intel Xeon).", "Our DFT code, r²SCAN+rVV10 relaxation, 2 runs (6 atoms, 48 k-points): 13 s (2 steps) and 20 s (7 steps) on 4 vCPUs (Intel Xeon).", "Our DFT code, r²SCAN+rVV10 relaxation (6 atoms, 225 k-points, 4 steps): 15 s on 16 vCPUs (Intel Xeon).", "Our DFT code, r²SCAN+rVV10 single point with band energies, 3 runs (6 atoms, 48 k-points): from 11 s (bands at 32 k-points) to 21 s (bands at 106 k-points) on 4 vCPUs (Intel Xeon), summing to 44 s.", "Our DFT code, r²SCAN+rVV10 single point with band energies (6 atoms, 45 k-points, bands at 10 k-points): 11 s on 4 vCPUs (Intel Xeon).", "Our DFT code, r²SCAN+rVV10+SOC single point with band energies (6 atoms, 45 k-points, bands at 10 k-points, with a search for the band edges over many further k-points): 64 s on 4 vCPUs (Intel Xeon).", "Together these used 16 vCPU-minutes."]}}